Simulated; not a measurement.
{"formula": "PtSnSe4", "space_group": "C2/m", "property": "orbital make-up of the electronic states", "method": {"name": "r²SCAN+rVV10, with Löwdin's projections of the states", "program": "our DFT code", "known_error": "In our tests on 61 crystals, our DFT code and VASP agreed within 0.05 eV on a centre and 1 point on a share nine times in ten, but another choice of orbitals often changes a share by 10 to 60% of itself, and typically moves a centre by 0.1 eV, or by 0.3 for an early metal's d and 0.7 for a metal's p."}, "notes": ["Our DFT code projects the states on free atoms' orbitals, made orthogonal by Löwdin's method, and our own script averages over energy, so counts and shares are approximate.", "A shell's centre is the mean energy of the middle 80% of its filled states, over all its element's atoms, and its marks are the means around their 10% and 90% points. Its count includes its share of the bonds, so a formally empty shell has one too.", "Energies are from the valence-band top, and states are counted down to −12 eV, or −17 for Sn 5s, Sn 5p and Se 4p. A shell may have gaps between its marks, so its centre is a mean and needn't be a level. Weight in a distant band can pull a mark far out, and the centre too.", "The shares of the highest filled and the lowest empty state are means over any states that are degenerate with them. Those within 0.3 eV can differ, since a flatter band nearby can outweigh that state.", "The rest of the states lies in shells that aren't named, such as most elements' outer s, or in no orbital, as between the atoms. Most metals' empty p shells aren't projected on, so their neighbours' counts and shares take in part of that weight.", "These states are calculated without spin–orbit coupling, which would split Pt 5d, Se 4p and Sn 5p."], "caution": "The crystal's structure or ground state is in some doubt; see the notes after the results.", "structure": {"cell": {"a": 11.817, "b": 3.775, "c": 6.51, "beta": 100.85}, "sites": [["Pt", "2a", 0, 0, 0], ["Sn", "2d", 0, 0.5, 0.5], ["Se", "4i", 0.129, 0, 0.3553], ["Se", "4i", 0.3808, 0, 0.1054]], "relaxed_in": "r²SCAN+rVV10", "starting_structure": "a calculated one from the Open Quantum Materials Database"}, "values": {"filled_shells": {"Pt 5d": {"electrons_per_atom": 8.4, "centre_eV": -4.17, "lower_mark_eV": -5.7, "upper_mark_eV": -2.0}, "Sn 5s": {"electrons_per_atom": 1.3, "centre_eV": -7.88, "lower_mark_eV": -14.0, "upper_mark_eV": -4.2}, "Sn 5p": {"electrons_per_atom": 2.1, "centre_eV": null, "lower_mark_eV": null, "upper_mark_eV": -1.8}, "Se 4p": {"electrons_per_atom": 4.4, "centre_eV": -3.06, "lower_mark_eV": -6.1, "upper_mark_eV": -0.9}}, "shares_within_0.3_eV_of_the_valence_band_top_percent": {"Se 4p": 94, "Pt 5d": 3, "Sn 5p": 1, "the rest": 2}, "shares_within_0.3_eV_of_the_conduction_band_bottom_percent": {"Se 4p": 60, "Pt 5d": 23, "Sn 5s": 8, "Sn 5p": 2, "the rest": 7}, "shares_of_the_highest_filled_state_percent": {"Se 4p": 98, "the rest": 2}, "shares_of_the_lowest_empty_state_percent": {"Se 4p": 58, "Pt 5d": 29, "Sn 5s": 3, "Sn 5p": 2, "the rest": 9}}, "ground_state": {"method": "r²SCAN+rVV10", "program": "our DFT code", "energy_above_hull_meV_per_atom": 7, "magnetic_order": "none"}, "notes_on_the_results": {"notes": ["Part of Sn 5p lies far down, among the s bands, which pull its lower mark down to −13.6 eV, and can pull its centre too, which comes out at −5.86 eV, so neither is given as a value.", "The remaining notes are on the crystal's structure and ground state.", "The crystal's relaxation began in space group P-1 with 6 atoms in the primitive cell, and ended within 0.03 Å of the higher symmetry of space group C2/m.", "The crystal lies 7 meV per atom above another structure of this formula, one from our own calculations in space group P-1.", "At its size, the gap in r²SCAN+rVV10 is typically 20 to 40% too narrow, by our tests, and can be under half the real one."]}, "run_times": {"this_property": ["Our DFT code, r²SCAN+rVV10 single point with density of states (6 atoms, 320 k-points, 2,304-point k-mesh for the density of states): 23 s on 16 vCPUs (AMD EPYC)."]}}